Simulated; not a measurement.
{"series": "Capture at the levels of Pt_Si–H_i in silicon", "what_changes": "the charge", "about": "These values are gathered from the members' own records, and the series may have further members that aren't given here. A pair of members is compared in the methods that have both. The methods disagree on it if two put it in opposite orders, each by more than any stated margin, and it's otherwise too close to tell if one is within that margin. Signs are counted likewise. A percentage is null where the mean size is within the margin. Agreement between methods doesn't show that they're right.", "quantities": [{"quantity": "the level above the valence band, in eV", "methods_and_checks": ["DFT, in supercells of 120 to 224 sites, with the screened hybrid HSE06, r²SCAN with 1/ε∞ of exact exchange (DD-r²SCAN), the middle-range hybrid HISS and plain r²SCAN. Each has its own band edges and its own curves, along the line between the two charges' minima. A small v is a vacancy. HSE06's levels passed their lab check, missing 55 measured ones, mostly in Si, Ge and GaN, by 0.13 eV on average (10% of the gap), while HISS's and r²SCAN's failed it. HSE06's differences within a host missed by 0.14 eV, nearly their own mean size, its only three in oxides were about 0.4 eV too shallow, and no gate oxide or silicon nitride was checked."], "members": [{"member": "(+1/0)", "note": "Its own record has further notes.", "HSE06": 0.33, "DD-r²SCAN": 0.3, "HISS": 0.44, "r²SCAN": 0.16}, {"member": "(0/-1)", "note": "Its own record has further notes.", "HSE06": 0.68, "DD-r²SCAN": 0.71, "HISS": 0.85, "r²SCAN": 0.54}], "agreement": {"margin": 0.03, "all methods": {"on_each_member's_sign": {"agree": 2, "disagree": 0}, "on_each_pair's_order": {"agree": 1, "disagree": 0}}, "DD-r²SCAN against HSE06": {"on_each_member's_sign": {"agree": 2, "disagree": 0}, "on_each_pair's_order": {"agree": 1, "disagree": 0}, "mean_difference": 0.0, "mean_absolute_difference_as_percent_of_the_mean_size": 5.9, "mean_absolute_difference_in_changes_between_members_as_percent_of_their_mean_size": 17.1}, "HISS against HSE06": {"on_each_member's_sign": {"agree": 2, "disagree": 0}, "on_each_pair's_order": {"agree": 1, "disagree": 0}, "mean_difference": 0.14, "mean_absolute_difference_as_percent_of_the_mean_size": 27.7, "mean_absolute_difference_in_changes_between_members_as_percent_of_their_mean_size": 17.1}, "r²SCAN against HSE06": {"on_each_member's_sign": {"agree": 2, "disagree": 0}, "on_each_pair's_order": {"agree": 1, "disagree": 0}, "mean_difference": -0.155, "mean_absolute_difference_as_percent_of_the_mean_size": 30.7, "mean_absolute_difference_in_changes_between_members_as_percent_of_their_mean_size": 8.6}}}, {"quantity": "the mean of the two charges' relaxation energies, in eV", "methods_and_checks": ["DFT, in supercells of 120 to 224 sites, with the screened hybrid HSE06, r²SCAN with 1/ε∞ of exact exchange (DD-r²SCAN), the middle-range hybrid HISS and plain r²SCAN. Each has its own band edges and its own curves, along the line between the two charges' minima. A small v is a vacancy. These missed their lab check: 20 in HSE06, mostly in GaN, were too large by 0.17 eV on average (53% of their mean), as an offset and not a factor, though changes within a host were good to 28%."], "members": [{"member": "(+1/0)", "note": "Its own record has further notes.", "HSE06": 0.16, "DD-r²SCAN": 0.15, "HISS": 0.2, "r²SCAN": 0.1}, {"member": "(0/-1)", "note": "Its own record has further notes.", "HSE06": 0.14, "DD-r²SCAN": 0.13, "HISS": 0.16, "r²SCAN": 0.12}], "agreement": {"margin": 0.03, "all methods": {"on_each_member's_sign": {"agree": 2, "disagree": 0}, "on_each_pair's_order": {"agree": 0, "disagree": 0, "too_close_to_tell": 1}}, "DD-r²SCAN against HSE06": {"on_each_member's_sign": {"agree": 2, "disagree": 0}, "on_each_pair's_order": {"agree": 0, "disagree": 0, "too_close_to_tell": 1}, "mean_difference": -0.01, "mean_absolute_difference_as_percent_of_the_mean_size": 6.7, "mean_absolute_difference_in_changes_between_members_as_percent_of_their_mean_size": null}, "HISS against HSE06": {"on_each_member's_sign": {"agree": 2, "disagree": 0}, "on_each_pair's_order": {"agree": 0, "disagree": 0, "too_close_to_tell": 1}, "mean_difference": 0.03, "mean_absolute_difference_as_percent_of_the_mean_size": 20.0, "mean_absolute_difference_in_changes_between_members_as_percent_of_their_mean_size": null}, "r²SCAN against HSE06": {"on_each_member's_sign": {"agree": 2, "disagree": 0}, "on_each_pair's_order": {"agree": 0, "disagree": 0, "too_close_to_tell": 1}, "mean_difference": -0.04, "mean_absolute_difference_as_percent_of_the_mean_size": 26.7, "mean_absolute_difference_in_changes_between_members_as_percent_of_their_mean_size": null}}}]}